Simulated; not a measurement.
{"formula": "PtCu3", "space_group": "Pm-3m", "property": "relaxed structure and ground state", "method": {"name": "BLYP", "program": "dft", "in_general": "The crystal is relaxed with density functional theory in a plane-wave PAW code, using BLYP, a GGA functional, with spin. DFT starts from a learned potential's guess (PET-MAD or PET-OMat) where that lies near the starting structure, and from the starting structure too where the guess goes far. A few collinear magnetic orders are tried wherever a moment survives, and the relaxation keeps the starting symmetry unless such an order lowers it. All this is at 0 K, for perfectly ordered crystals, without zero-point energy, spin–orbit coupling, a Hubbard U or long-range dispersion forces."}, "values": {"volume_Å3_per_atom": 13.75, "density_g_per_cm3": 11.65, "formation_energy_eV_per_atom": -0.153, "band_gap_eV": 0.0, "magnetic_order": "none"}, "structure": {"cell": {"a": 3.803}, "sites": [["Pt", "1a", 0, 0, 0], ["Cu", "3c", 0, 0.5, 0.5]], "relaxed_in": "BLYP", "starting_structure": "a calculated one from the Materials Project", "before_relaxation": {"space_group": "Pm-3m", "cell": {"a": 3.683}, "sites": [["Pt", "1a", 0, 0, 0], ["Cu", "3c", 0, 0.5, 0.5]]}}, "notes_on_the_results": {"notes": ["Relaxed PtCu₃: space group Pm-3m, 4 atoms in the primitive cell, 13.75 Å³ per atom, 11.65 g/cm³", "Neighbours: Pt has 12 Cu at 2.69 Å [cuboctahedron]. Cu has 4 Pt at 2.69 Å and 8 Cu at 2.69 Å [cuboctahedron]. The shortest Pt–Pt distance is 3.80 Å.", "Formation energy: −0.153 eV per atom, from fcc Pt (space group Fm-3m) and fcc Cu (space group Fm-3m).", "Magnetism: no moments. No lower state came from starting with parallel spins.", "Band gap (BLYP): none, so it is a metal. The density of states at the Fermi level, averaged over about 0.1 eV, is 0.40 per eV per atom."]}, "run_times": {"this_calculation": ["BLYP single point, 4 runs (4 atoms): from 4 s (9×9×9 k-mesh, spin-polarised, light settings) to 5 s (256 k-points, spin-polarised) on 4 vCPUs (AMD EPYC), summing to 17 s.", "BLYP relaxation, 2 runs (4 atoms): 5 s (686 k-points, 6 steps) and 7 s (4,000 k-points, 4 steps) on 4 vCPUs (AMD EPYC).", "BLYP single point with band energies (4 atoms, 864 k-points, bands at 140 k-points): 4 s on 4 vCPUs (AMD EPYC).", "Together these used 2.2 vCPU-minutes."]}}